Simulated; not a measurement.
{"formula": "CaNbIr2Al", "space_group": "I-4m2", "property": "relaxed structure and formation energy", "method": {"name": "r²SCAN", "program": "dft", "known_error": "On alloys and other crystals with few anions or none in our tests, it missed measured formation enthalpies by 0.05 eV per atom and volumes by 1.5% on average. Its competing phases and elements may have used any of our builds. Put on one zero, their energies agreed within 0.13 meV per atom in nine of ten, but about one magnetic run in fifty ended in another state."}, "notes": ["A learned potential took the relaxation's first steps, and DFT finished it. No distortion of lower symmetry was looked for, except any that an order of spins or orbitals brings, so the crystal may be unstable against one.", "The values with spin–orbit coupling rest on a further run, with no atom moved. All the others leave it out.", "The hull is built from a list of measured and predicted phases of these elements, in the same method. Most of those were relaxed by a learned potential and then loosely by DFT, which in a few left the potential's cell as it was.", "In our tests the cohesive energies of 22 transition metals missed by 0.4 eV per atom on average, and a compound carries its elements' errors in proportion.", "The states at the Fermi level are averaged over about 0.1 eV.", "Our list of phases has no other structure of this formula, so none was compared."], "values": {"formation_energy_eV_per_atom": -0.712, "energy_above_hull_meV_per_atom": 8, "cohesive_energy_eV_per_atom": 5.98, "band_gap_eV": 0.0, "states_at_fermi_level_per_eV_per_atom": 0.75, "unenhanced_sommerfeld_coefficient_mJ_per_K2_per_mol_of_atoms": 1.76, "density_g_per_cm3": 9.39, "volume_Å3_per_atom": 19.26, "magnetic_order": "none", "formation_energy_with_spin_orbit_eV_per_atom": -0.707, "band_gap_with_spin_orbit_eV": 0.0, "states_at_fermi_level_with_spin_orbit_per_eV_per_atom": 0.64, "dimensions_of_bonding": 3, "is_polar": false, "nearest_neighbours_Å": {"Ir–Al": 2.56, "Nb–Ir": 2.56, "Ca–Ir": 3.21}, "neighbours": {"Ca": "8 Ir at 3.21 Å, 4 Nb at 3.47 Å and 4 Al at 3.47 Å", "Nb": "4 Ir at 2.56 Å, 4 Al at 2.95 Å and 4 Ca at 3.47 Å [distorted cuboctahedron]", "Ir": "2 Nb at 2.56 Å, 2 Al at 2.56 Å, 1 Ir at 2.57 Å and 4 Ca at 3.21 Å", "Al": "4 Ir at 2.56 Å, 4 Nb at 2.95 Å and 4 Ca at 3.47 Å [distorted cuboctahedron]"}, "lowest_mixture_of_other_formulas": [{"formula": "Ca2Ir2Al", "space_group": "C2/c", "share_of_atoms": 0.5, "formation_energy_eV_per_atom": -0.678, "structure_is_by_analogy": true}, {"formula": "NbIr3Al2", "space_group": "P4/mmm", "share_of_atoms": 0.3, "formation_energy_eV_per_atom": -0.943, "structure_is_from": "Alexandria"}, {"formula": "Nb3Ir", "space_group": "Pm-3n", "share_of_atoms": 0.2, "formation_energy_eV_per_atom": -0.487, "structure_is_from": "the Materials Project"}], "energy_above_that_mixture_meV_per_atom": 8}, "structure": {"cell": {"a": 4.167, "c": 11.095}, "sites": [["Ca", "2a", 0, 0, 0], ["Nb", "2c", 0, 0.5, 0.25], ["Ir", "4e", 0, 0, 0.3843], ["Al", "2d", 0, 0.5, 0.75]], "relaxed_in": "r²SCAN", "before_relaxation": {"source": "a calculated one from the Alexandria database", "space_group": "I-4m2", "cell": {"a": 4.185, "c": 11.206}, "sites": [["Ca", "2a", 0, 0, 0], ["Nb", "2c", 0, 0.5, 0.25], ["Ir", "4e", 0, 0, 0.3846], ["Al", "2d", 0, 0.5, 0.75]]}}, "notes_on_the_results": {"notes": ["The formation energy is relative to fcc Ca, bcc Nb, fcc Ir and fcc Al.", "The relaxed crystal is itself among the listed phases, one from Alexandria.", "No lower state came from starting with parallel or opposed spins."]}, "run_times": {"relaxation_and_ground_state": ["The learned potential PET-MAD, first guess at the structure, which DFT may not use (5 atoms): 16 s on 4 vCPUs (Intel Xeon).", "r²SCAN single point, 10 runs: from 7 s (5 atoms, 400 k-points, light settings) to 28 s (10 atoms, 200 k-points, spin-polarised, light settings) on 4 vCPUs (Intel Xeon), summing to 2.1 min.", "r²SCAN single point (10 atoms, 288 k-points, spin-polarised, light settings): 13 s on 16 vCPUs (AMD EPYC).", "r²SCAN relaxation (5 atoms, 400 k-points, 5 steps): 14 s on 4 vCPUs (Intel Xeon).", "r²SCAN single point with band energies (5 atoms, 512 k-points, bands at 187 k-points): 19 s on 4 vCPUs (Intel Xeon).", "r²SCAN single point with density of states (5 atoms, 243 k-points, 1,944-point k-mesh for the density of states): 15 s on 4 vCPUs (Intel Xeon).", "r²SCAN+SOC single point with density of states (5 atoms, 243 k-points, 1,944-point k-mesh for the density of states): 13 s on 16 vCPUs (AMD EPYC).", "Together these used 20 vCPU-minutes."]}}